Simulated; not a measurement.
{"formula": "AgAlGeS4", "space_group": "I-4", "property": "effective masses", "method": {"name": "r²SCAN without spin–orbit coupling or phonons, as the bare bands' conductivity masses, averaged over each edge's carriers at 300 K", "program": "The DFT code and BoltzTraP2 26.3.1", "known_error": "In our tests against HSE06 with spin–orbit coupling, r²SCAN's mean masses were 8% off for the electrons of 12 semiconductors and 13% off for the holes of nine, which were mostly too light."}, "notes": ["A carrier's mass is the harmonic mean over directions.", "The distance to the next band is the least at one k-point, among the states within 0.1 eV of the edge.", "Coordinates of k are in the reciprocal axes of the conventional cell.", "The remaining notes are on the crystal's structure and ground state.", "r²SCAN puts Cu's and Ag's filled d levels too high, so such a compound's gap is typically 0.6 to 1.1 eV too narrow, and can close."], "caution": "Some of these results are doubtful; see the notes after them.", "values": {"electron_mass_mₑ": 1.6, "electron_masses_by_direction_mₑ": {"in the ab plane": 1.4, "along c": 2.3}, "electron_density_of_states_mass_mₑ": 3.9, "effective_density_of_conduction_states_at_300_K_per_cm3": 1.9e+20, "conduction_bottom_at": "zone-boundary point k = (0.5, 0.5, 0)", "distance_to_the_next_conduction_band_eV": 0.68, "hole_mass_mₑ": 1.8, "hole_masses_by_direction_mₑ": {"in the ab plane": 1.5, "along c": 2.9}, "hole_density_of_states_mass_mₑ": 4.3, "effective_density_of_valence_states_at_300_K_per_cm3": 2.3e+20, "valence_top_at": "near k = (0.64, 0.06, 0)", "distance_to_the_next_valence_band_eV": 0.5}, "structure": {"cell": {"a": 5.74, "c": 9.655}, "sites": [["Ag", "2a", 0, 0, 0], ["Al", "2b", 0, 0, 0.5], ["Ge", "2c", 0, 0.5, 0.25], ["S", "8g", 0.2149, 0.2435, 0.3668]], "relaxed_in": "r²SCAN", "starting_structure": "a calculated one from the Alexandria database"}, "ground_state": {"method": "r²SCAN", "program": "dft", "energy_above_hull_meV_per_atom": 8, "magnetic_order": "none"}, "notes_on_the_results": {"notes": ["HSE06 puts the conduction bottom at Γ, so the electrons' masses may differ from these."]}, "run_times": {"this_property": ["r²SCAN single point with band energies, 3 runs (7 atoms, 4×4×4 k-mesh): from 7 s (bands at 1 k-point) to 15 s (bands at 48 k-points) on 4 vCPUs (AMD EPYC), summing to 32 s.", "r²SCAN single point with band energies, 4 runs (7 atoms, 4×4×4 k-mesh): from 11 s (bands at 272 k-points) to 16 s (bands at 320 k-points) on 16 vCPUs (AMD EPYC), summing to 54 s.", "BoltzTraP2, band interpolation and Boltzmann transport (7 atoms, 4 bands, 558 irreducible k-points): 22 s on 4 vCPUs (Intel Xeon).", "Together these used 18 vCPU-minutes."]}}